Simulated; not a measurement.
{"series": "added H (2 for each (1×1) cell), on H-ended (110) faces of the class: group IV", "what_changes": "the material, and with it the slab's cell and thickness", "about": "These values are gathered from the members' own records, and the series may have further members that aren't given here. A pair of members is compared in the methods that have both. The methods disagree on it if two put it in opposite orders, each by more than any stated margin, and it's otherwise too close to tell if one is within that margin. Signs are counted likewise. A percentage is null where the mean size is within the margin. Agreement between methods doesn't show that they're right.", "quantities": [{"quantity": "the mean energy of 1/2 H₂(g) → H(surface), in eV", "methods_and_checks": ["r²SCAN+rVV10, on the lowest structures that a search on learned potentials and DFT's relaxations found. A mean or a change counts from the starting surface. RPBE, rev-vdW-DF2 and HSE06 are single points on the r²SCAN+rVV10 structures and lattice, and of those only rev-vdW-DF2 has dispersion. The cell keeps the untreated lattice, so a modified layer can be strained. Energies have no zero-point, thermal or spin–orbit terms, and none is a barrier. Against measurements, r²SCAN+rVV10 overbound atoms on metals by a mean 12% of their bonds (28% for halogens), where RPBE erred by 5%, and its shifts of levels were off by 38%. Both missed our marks. No binding energy was checked on a semiconductor."], "members": [{"member": "Ge(110), with one H on each top Ge atom, at 8.8 per nm²", "note": "Back bonds broken in the cell: 11. Added atoms that lie beneath a neighbour: 1. Atoms other than H, N, O, S and halogens that lie over 1.2 Å from the starting places that they best match: 5 Ge (up to 7.3 Å; 5 lifted by over 1.5 Å, and at most 3.8). New bonds among the surface's own atoms: 5 Ge–Ge.", "r²SCAN+rVV10": 0.17, "RPBE": 0.19, "rev-vdW-DF2": 0.19, "HSE06": 0.15}, {"member": "Si(110), with one H on each top Si atom, at 9.6 per nm²", "note": "Back bonds broken in the cell: 11. Added atoms that lie beneath a neighbour: 1. Atoms other than H, N, O, S and halogens that lie over 1.2 Å from the starting places that they best match: 5 Si (up to 7.0 Å; 5 lifted by over 1.5 Å, and at most 3.8). New bonds among the surface's own atoms: 5 Si–Si.", "r²SCAN+rVV10": 0.05, "RPBE": 0.07, "rev-vdW-DF2": 0.06, "HSE06": 0.03}], "agreement": {"margin": 0.03, "all methods": {"on_each_member's_sign": {"agree": 1, "disagree": 0, "too_close_to_tell": 1}, "on_each_pair's_order": {"agree": 1, "disagree": 0}}, "RPBE against r²SCAN+rVV10": {"on_each_member's_sign": {"agree": 2, "disagree": 0}, "on_each_pair's_order": {"agree": 1, "disagree": 0}, "mean_difference": 0.02, "mean_absolute_difference_as_percent_of_the_mean_size": 18.2, "mean_absolute_difference_in_changes_between_members_as_percent_of_their_mean_size": 0.0}, "rev-vdW-DF2 against r²SCAN+rVV10": {"on_each_member's_sign": {"agree": 2, "disagree": 0}, "on_each_pair's_order": {"agree": 1, "disagree": 0}, "mean_difference": 0.015, "mean_absolute_difference_as_percent_of_the_mean_size": 13.6, "mean_absolute_difference_in_changes_between_members_as_percent_of_their_mean_size": 8.3}, "HSE06 against r²SCAN+rVV10": {"on_each_member's_sign": {"agree": 1, "disagree": 0, "too_close_to_tell": 1}, "on_each_pair's_order": {"agree": 1, "disagree": 0}, "mean_difference": -0.02, "mean_absolute_difference_as_percent_of_the_mean_size": 18.2, "mean_absolute_difference_in_changes_between_members_as_percent_of_their_mean_size": 0.0}}}, {"quantity": "the rise of the vacuum level over the slab's inside, in eV", "methods_and_checks": ["r²SCAN+rVV10, on the lowest structures that a search on learned potentials and DFT's relaxations found. A mean or a change counts from the starting surface. RPBE, rev-vdW-DF2 and HSE06 are single points on the r²SCAN+rVV10 structures and lattice, and of those only rev-vdW-DF2 has dispersion. The cell keeps the untreated lattice, so a modified layer can be strained. Energies have no zero-point, thermal or spin–orbit terms, and none is a barrier. Against measurements, r²SCAN+rVV10 overbound atoms on metals by a mean 12% of their bonds (28% for halogens), where RPBE erred by 5%, and its shifts of levels were off by 38%. Both missed our marks. No binding energy was checked on a semiconductor. A rebuilt layer's shift of levels depends on the structure that its search ended in, which all the methods share. In 76 such layers a second search moved it by a mean 22% (0.24 eV) in r²SCAN+rVV10, and by up to 2 eV, with a change of sign. It moved 78 plain overlayers' shifts by a mean 4%, and seven of those by 0.05 to 0.5 eV."], "members": [{"member": "Ge(110), with one H on each top Ge atom, at 8.8 per nm²", "r²SCAN+rVV10": 0.03, "RPBE": 0.05, "rev-vdW-DF2": 0.03, "HSE06": 0.05}, {"member": "Si(110), with one H on each top Si atom, at 9.6 per nm²", "r²SCAN+rVV10": 0.07, "RPBE": 0.09, "rev-vdW-DF2": 0.07, "HSE06": 0.09}], "agreement": {"margin": 0.03, "all methods": {"on_each_member's_sign": {"agree": 1, "disagree": 0, "too_close_to_tell": 1}, "on_each_pair's_order": {"agree": 1, "disagree": 0}}, "RPBE against r²SCAN+rVV10": {"on_each_member's_sign": {"agree": 1, "disagree": 0, "too_close_to_tell": 1}, "on_each_pair's_order": {"agree": 1, "disagree": 0}, "mean_difference": 0.02, "mean_absolute_difference_as_percent_of_the_mean_size": 40.0, "mean_absolute_difference_in_changes_between_members_as_percent_of_their_mean_size": 0.0}, "rev-vdW-DF2 against r²SCAN+rVV10": {"on_each_member's_sign": {"agree": 1, "disagree": 0, "too_close_to_tell": 1}, "on_each_pair's_order": {"agree": 1, "disagree": 0}, "mean_difference": 0.0, "mean_absolute_difference_as_percent_of_the_mean_size": 0.0, "mean_absolute_difference_in_changes_between_members_as_percent_of_their_mean_size": 0.0}, "HSE06 against r²SCAN+rVV10": {"on_each_member's_sign": {"agree": 1, "disagree": 0, "too_close_to_tell": 1}, "on_each_pair's_order": {"agree": 1, "disagree": 0}, "mean_difference": 0.02, "mean_absolute_difference_as_percent_of_the_mean_size": 40.0, "mean_absolute_difference_in_changes_between_members_as_percent_of_their_mean_size": 0.0}}}]}